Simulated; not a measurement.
{"formula": "V5CrGa2", "space_group": "P-4m2", "property": "magnetic moments under pressure", "method": {"name": "r²SCAN, from cells of slightly less and more volume with the shape and atoms relaxed, at 0 K", "program": "dft", "known_error": "In our tests of r²SCAN on three strongly magnetic metals, the net moment's fall with pressure was within 12% of the measured one in two of them, but three times too small in YFe₂, and in 29 crystals whose d ln m/d ln V was 1 or more, another meta-GGA found no magnetic order in half, and typically differed by a factor of two in the rest."}, "notes": ["r²SCAN can give V, Cr or Mn moments that are too large, or that the real metal lacks, and may then make it far too soft. In one test, on ten metals in which a third or more of the atoms were of those elements and had at least 1 μB, three bulk moduli were 24 to 43% below the measured ones, and the rest within 18%.", "The remaining notes are on the crystal's structure and ground state.", "r²SCAN puts the magnetic metals Cr, Fe and Co too low in energy beside many of their compounds, so one that has been made can seem unstable, most of all where that element is among its competing phases.", "r²SCAN can give a metal moments that are too large, or that the real one lacks, and can choose the wrong order.", "r²SCAN's large moments on V made several metals' volumes over 5% too large in our tests."], "caution": "The crystal's structure or ground state is in some doubt; see the notes after the results.", "values": {"log_moment_slope_with_log_volume": 2.46, "hydrostatic_bulk_modulus_GPa": 128}, "structure": {"cell": {"a": 4.801, "c": 4.822}, "sites": [["V", "1a", 0, 0, 0], ["V", "4k", 0.2535, 0.5, 0.2474], ["Cr", "1d", 0, 0, 0.5], ["Ga", "2g", 0, 0.5, 0.7485]], "relaxed_in": "r²SCAN", "starting_structure": "a calculated one from the Open Quantum Materials Database"}, "ground_state": {"method": "r²SCAN", "program": "dft", "energy_above_hull_meV_per_atom": 33, "magnetic_order": "ferrimagnetic"}, "notes_on_the_results": {"notes": ["With 2% less and more volume (steps of 0.02 in ln V), and the shape and atoms relaxed, in the same magnetic order, the pressure changes by +2.67 and −2.44 GPa, which is a bulk modulus of 128 GPa. Each 1% of volume changes a by 0.34% and c by 0.33%.", "The integral of the spin density's size, which is 1.32 μB per atom, changes by −5.00% when squeezed and by +4.85% when stretched, so d ln m/d ln V is 2.46. The net moment changes by −0.028 and +0.027 μB per formula unit.", "The remaining notes are on the crystal's structure and ground state.", "In its magnetic order, a distortion strains the crystal by up to 0.5% and shifts atoms by up to 0.06 Å, which is averaged out in the structure that is given."]}, "run_times": {"this_property": ["r²SCAN relaxation in a fixed cell, 7 runs (8 atoms, 800 k-points, spin-polarised): from 25 s (2 steps) to 2.5 min (5 steps) on 16 vCPUs, summing to 11 min."]}}